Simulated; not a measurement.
{"formula": "RbRuF6", "space_group": "R-3m", "property": "electronic permittivity and Born charges", "method": {"name": "HSE06 perturbation theory, with the ions held, on the structure from r²SCAN, in its magnetic order", "program": "dft", "known_error": "In our tests of HSE06 on 15 magnetic insulators, beside four in which it gave no value or didn't finish, the electronic permittivity was typically 6% from the measured one, and no crystal's mean error was much over 10%, except in two compounds of Eu, whose values were 20 and 51% too high, but no tested crystal had a moment on a 4d or 5d metal."}, "notes": ["The indices and the reflectance, at normal incidence, hold well below the gap and above the vibrations, and the polarisability is by Clausius and Mossotti's relation. A single permittivity is a mean over directions, and the single index and the reflectance follow from the mean electronic permittivity. The principal indices are listed lowest first, and the birefringence is their spread.", "Tensors have x along a and y in the plane of a and b, and a Born tensor is that of the atom at its site's listed position, with a row for each direction of the field.", "The remaining notes are on the crystal's structure and ground state.", "r²SCAN can choose the wrong magnetic order, or give one to a crystal that really has none."], "caution": "Some of these results are doubtful; see the notes after them.", "structure": {"cell": {"a": 7.708, "c": 7.566}, "sites": [["Rb", "3a", 0, 0, 0], ["Ru", "3b", 0, 0, 0.5], ["F", "18h", 0.113, 0.887, 0.6456]], "relaxed_in": "r²SCAN", "starting_structure": "a calculated one from the Materials Project"}, "values": {"electronic_permittivity": 2.28, "refractive_index": 1.51, "principal_refractive_indices": [1.5, 1.5, 1.528], "birefringence": 0.028, "reflectance_below_the_gap": 0.041, "electronic_polarisability_Å3_per_formula_unit": 9.25, "electronic_permittivity_tensor": [[2.25, 0, 0], [0, 2.25, 0], [0, 0, 2.33]], "born_charges_e": [{"site": "Rb", "mean": 1.36, "tensor": [[1.35, 0, 0], [0, 1.35, 0], [0, 0, 1.38]]}, {"site": "Ru", "mean": 4.32, "tensor": [[4.18, 0, 0], [0, 4.18, 0], [0, 0, 4.59]]}, {"site": "F", "mean": -0.95, "tensor": [[-1.16, 0.41, -0.56], [0.41, -0.69, 0.32], [-0.57, 0.33, -0.99]]}]}, "ground_state": {"method": "r²SCAN", "program": "dft", "energy_above_hull_meV_per_atom": 0, "magnetic_order": "antiferromagnetic"}, "notes_on_the_results": {"notes": ["The structure's stability wasn't tested in HSE06. In r²SCAN a vibration at Γ is imaginary, at 40i cm⁻¹.", "The remaining notes are on the crystal's structure and ground state.", "Without a U, the gap in r²SCAN of a compound with moments on an open d shell can be several times too narrow.", "The ground state leaves out spin–orbit coupling, which is strong on Ru, and can change or remove the moments, and with them the order and any gap."]}, "run_times": {"this_property": ["HSE06 single point (16 atoms, 3×3×3 k-mesh, spin-polarised): 16 s on 16 vCPUs (AMD EPYC).", "HSE06 DFPT permittivity and Born charges with their ground state (16 atoms, 3×3×3 k-mesh, further k-points of its own for the field's response, spin-polarised): 3.6 min on 32 vCPUs (Intel Xeon).", "Together these used 2.0 vCPU-hours."]}}